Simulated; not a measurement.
{"formula": "Sr2MnNpSe5", "space_group": "Cmc2_1", "property": "electric field gradients and quadrupole couplings", "method": {"name": "r²SCAN+rVV10", "program": "dft", "known_error": "In our tests on 74 crystals, none a known magnet or with a U, 83 quadrupole couplings lay typically 10% from the measured ones, but small ones can be far off, and in four salts with nearly degenerate d orbitals Fe's Mössbauer splittings were mostly 1.6 to 3 times too large."}, "notes": ["The gradients are for atoms at rest. Vzz is the tensor's principal value of largest size. A coupling is the size of eQVzz/h, for the isotope's tabulated quadrupole moment Q (Stone, IAEA, INDC(NDS)-0833, 2021). A site's number counts its element's sites in the structure's order.", "Spin–orbit coupling is left out, which can move the gradients at and beside Np. In our tests it moved some heavy elements' by next to nothing, and Bi's in Bi₂Se₃ by over half.", "The gradients are those of the magnetic state, whose order, uneven filling of the orbitals or slight distortion can give a site a gradient or an asymmetry that the structure's symmetry forbids. Where it makes a site's atoms differ, the largest is given. An NQR line leaves out the hyperfine field of that order, which would split it.", "The remaining notes are on the crystal's structure and ground state.", "A partly filled 5f shell has several states in r²SCAN, and a calculation can end in one that is up to 0.1 eV per atom above the lowest, with another gap and another ranking of the magnetic orders.", "The ground state's moments on neptunium are the spins alone, without the orbital moments that spin–orbit coupling brings. The real moments on neptunium, and their order, may be quite different, or they may vanish.", "r²SCAN puts the filled 5f levels of neptunium too high and the empty ones too low, so the real gap may be much wider than r²SCAN's.", "r²SCAN+rVV10 can choose the wrong magnetic order, or give one to a crystal that really has none."], "caution": "Some of these results are doubtful; see the notes after them.", "values": {"sites": {"Sr1": {"Vzz_1e21_V_per_m2": 4.15, "asymmetry": 0.75, "isotope": "87Sr", "quadrupole_coupling_size_MHz": 30.6, "highest_NQR_line_MHz": 4.86}, "Sr2": {"Vzz_1e21_V_per_m2": 2.87, "asymmetry": 0.78, "isotope": "87Sr", "quadrupole_coupling_size_MHz": 21.2, "highest_NQR_line_MHz": 3.35}, "Mn": {"Vzz_1e21_V_per_m2": 5.26, "asymmetry": 0.56, "Vzz_axis": "towards a neighbouring Se", "isotope": "55Mn", "quadrupole_coupling_size_MHz": 42.0, "highest_NQR_line_MHz": 11.9}, "Np": {"Vzz_1e21_V_per_m2": null}, "Se1": {"Vzz_1e21_V_per_m2": 3.03, "asymmetry": 0.94}, "Se2": {"Vzz_1e21_V_per_m2": -3.24, "asymmetry": 0.62}, "Se3": {"Vzz_1e21_V_per_m2": 4.2, "asymmetry": 0.4}, "Se4": {"Vzz_1e21_V_per_m2": -1.88, "asymmetry": 0.36}, "Se5": {"Vzz_1e21_V_per_m2": 5.32, "asymmetry": 0.16}}}, "structure": {"cell": {"a": 4.221, "b": 17.842, "c": 12.903}, "sites": [["Sr", "4a", 0, 0.1072, 0], ["Sr", "4a", 0, 0.1239, 0.3649], ["Mn", "4a", 0, 0.4475, 0.2435], ["Np", "4a", 0, 0.2076, 0.6626], ["Se", "4a", 0, 0.0516, 0.6376], ["Se", "4a", 0, 0.287, 0.014], ["Se", "4a", 0, 0.3093, 0.3128], ["Se", "4a", 0, 0.3625, 0.6793], ["Se", "4a", 0, 0.4962, 0.9153]], "relaxed_in": "r²SCAN+rVV10", "starting_structure": "a calculated one from the Alexandria database"}, "ground_state": {"method": "r²SCAN+rVV10", "program": "dft", "energy_above_hull_meV_per_atom": 24, "magnetic_order": "ferromagnetic"}, "notes_on_the_results": {"notes": ["In 10²¹ V/m², Vzz comes out as +9.71 (asymmetry 0.33) at Np. That isn't given as a value, since the f shell may be partly filled, and this calculation can't be relied on for which of its orbitals are filled.", "By Löwdin's projections, Mn's d orbitals hold 5.36 electrons, and dxy + dx²−y² − (dxz + dyz)/2 − dz² is +0.06, with z along the axis of Vzz. These counts move charge from anions to cations, so they compare only between sites with like neighbours, and to about 0.03 electron. A positive imbalance makes Vzz more positive, but uneven p orbitals, which aren't counted, often outweigh it.", "Where the asymmetry is near 1, Vzz's sign and axis say little."]}, "run_times": {"this_property": ["r²SCAN+rVV10 single point with electric field gradients (18 atoms, 96 k-points, spin-polarised): 5.9 min on 16 vCPUs (Intel Xeon).", "r²SCAN+rVV10 single point (18 atoms, 96 k-points, spin-polarised): 5.0 min on 16 vCPUs (Intel Xeon).", "Together these used 2.9 vCPU-hours."]}}